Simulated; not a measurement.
{"formula": "YbHf2Ir3", "space_group": "P4/mmm", "property": "magnetic ground state among collinear orders", "method": {"name": "r²SCAN", "program": "dft", "known_error": "On compounds of Ce, Yb and the actinides in our tests, it told rightly whether a magnet has a net moment or is an antiferromagnet in 29 of 41, and gave moments to 30 of 43 that have no magnetic order. Its competing phases and elements may have used any of our builds. Put on one zero, their energies agreed within 0.13 meV per atom in nine of ten, but about one magnetic run in fifty ended in another state."}, "notes": ["The moments are spins alone, and a site's is that within a sphere whose radius is about 0.4 of its atom's shortest bond.", "A label such as Ir2 counts that element's sites, in the structure's order.", "The values with spin–orbit coupling rest on a further run, with no atom moved and the spins started along c. All the others leave it out.", "r²SCAN binds trivalent Yb too weakly, by about 0.6 eV for each Yb atom beyond its usual error, and divalent YbCl₂ by 0.4, in our tests against measurement. It also puts Yb's filled 4f levels too high, which narrows the gap of a compound of divalent Yb or closes it."], "caution": "Some of these results are doubtful; see the notes after them.", "values": {"magnetic_order": "antiferromagnetic", "kind_of_order_is_decided_in_this_method": true, "net_moment_μB_per_formula_unit": 0.0, "site_moments_μB": {"Yb": [0.31, -0.31], "Ir2": [0.07, -0.07]}, "with_spin_orbit": {"sizes_of_spin_moments_μB": {"Yb": 0.21}}, "without_it_on_the_same_k_points": {"sizes_of_spin_moments_μB": {"Yb": 0.29}}, "list_of_orders": [{"order": "spins opposed in half of the Yb–Yb pairs at 3.22 Å and none at 10.55 Å", "energy_meV_per_magnetic_atom": -5.7}, {"order": "the ground state's order (spins opposed in none of the Yb–Yb pairs at 3.22 Å and all at 10.55 Å)", "energy_meV_per_magnetic_atom": -2.2}, {"order": "spins opposed in all of the Yb–Yb pairs at 3.22 Å and none at 10.55 Å", "energy_meV_per_magnetic_atom": -1.8}, {"order": "spins opposed in all of the Yb–Yb pairs at 3.22 Å and all at 10.55 Å", "energy_meV_per_magnetic_atom": -1.5}, {"order": "parallel spins", "energy_meV_per_magnetic_atom": 0}]}, "structure": {"cell": {"a": 3.216, "c": 10.552}, "sites": [["Yb", "1a", 0, 0, 0], ["Hf", "2g", 0, 0, 0.3373], ["Ir", "1d", 0.5, 0.5, 0.5], ["Ir", "2h", 0.5, 0.5, 0.1949]], "relaxed_in": "r²SCAN", "starting_structure": "a guess, made by putting other elements into another crystal's structure, and relaxing or resizing it with learned potentials"}, "ground_state": {"method": "r²SCAN", "program": "dft", "energy_above_hull_meV_per_atom": 20}, "notes_on_the_results": {"notes": ["By their coarse meshes of k-points, the list's energies can be several meV off.", "Spins are parallel out to 10.17 Å, and opposed in all of the Yb–Yb pairs at 10.55 Å and in all at 11.03 Å. The spins form alternating (001) layers, 10.6 Å apart. DFT often gives a metal weak moments that the real one lacks, so this one's may not be real.", "This is the lowest state found from seven collinear starts. The list's distances and energies, per Yb, are from rougher runs with fewer k-points, on the structure relaxed from parallel spins. With the full k-points, and relaxed only where that promised a gain, this state lies 4.2 meV per Yb below parallel spins. Relaxing this order promised next to no gain, so its structure is the one to which the parallel start relaxed. The order that is lowest in the list ends 3.3 meV per Yb above this one. The list leaves out further states, from +1.0 up.", "Spin–orbit coupling takes the ground state's density of states at the Fermi level from 0.84 to 1.11 per eV per atom. So large a change may come from a sharp peak, and is then unreliable."]}}